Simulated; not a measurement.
{"formula": "PrNi3In6", "space_group": "Pmmn", "property": "optical response and colour of a metal", "method": {"name": "r²SCAN", "program": "our DFT code", "known_error": "In our tests on 21 metals, its reflectance near 633 nm missed the measured one by 4 percentage points in the median, but by 19 to 28 in copper, TiN and AuAl₂, and in an earlier test by 38 in VN."}, "notes": ["The spectrum is that of independent particles, without local fields or spin–orbit coupling. The free electrons' damping isn't calculated, but taken as 0.1 eV. The transitions between bands are smeared by 0.1 eV, and their lifetimes, which would smooth peaks and dips, are left out.", "A reflectance is a flat surface's at normal incidence, and the colour is that of its mirror reflection in daylight. They and ε are means over polarisations. The film is free-standing and has that mean ε, and the sunlight is AM1.5G. The sphere is far smaller than the wavelength, and a value for a range is a mean over photon energy.", "The 4f electrons of Pr are held in the core, so every transition from or to them is missing.", "The lowest plasmon is taken as the first energy at which ε₁ rises through zero with an ε₂ under 2, or under 5 if that zero is sharp. The strongest peak of energy loss can lie far higher. Over 8 eV ε₁ often grazes zero, so the plasmon can be many eV wide, and another zero could have counted. Its energy hasn't been tested against measurement.", "The remaining notes are on the crystal's structure and ground state.", "Pr is calculated as trivalent, with its 4f electrons held in the core, so their moment and levels are left out. Its PAW file is pslibrary's, regenerated with an added f projector that was set by agreement with VASP."], "values": {"unscreened_plasma_energy_of_free_electrons_eV": 3.75, "least_unscreened_plasma_energy_over_polarisations_eV": 2.7, "polarisation_of_plasmon_and_onset": "along a", "lowest_plasmon_eV": 12.47, "interband_onset_eV": null, "reflectance_percent": {"450 nm": 53, "550 nm": 54, "633 nm": 54, "650 nm": 54}, "permittivity_at_633_nm": {"ε1": 1.5, "ε2": 23}, "interband_ε2": {"0.5 eV": 65, "0.75 eV": 34, "1 eV": 26, "1.25 eV": 26, "1.5 eV": 24, "2 eV": 22, "3 eV": 17, "5 eV": 7.8}, "colour_CIELAB": {"L*": 79, "a*": 0, "b*": 1, "C*": 1}, "sunlight_absorbed_by_an_opaque_piece_percent": 42, "daylight_through_a_10_nm_film_percent": 21, "width_of_hyperbolic_range_eV": 0.0, "absorption_of_a_small_sphere_in_water_um2_per_um3": {"400 to 700 nm": 13, "700 to 1350 nm": 5.5}, "mean_interband_ε2_from_800_to_2500_nm": 31}, "structure": {"origin_choice": 2, "cell": {"a": 4.35, "b": 7.569, "c": 12.099}, "sites": [["Pr", "2a", 0.25, 0.25, 0.178], ["Ni", "2b", 0.25, 0.75, 0.0362], ["Ni", "4e", 0.25, 0.5755, 0.4341], ["In", "2a", 0.25, 0.25, 0.4891], ["In", "2b", 0.25, 0.75, 0.2498], ["In", "4e", 0.25, 0.0513, 0.9174], ["In", "4e", 0.25, 0.5449, 0.6603]], "relaxed_in": "r²SCAN", "starting_structure": "a calculated one from the Open Quantum Materials Database"}, "ground_state": {"method": "r²SCAN", "program": "our DFT code", "energy_above_hull_meV_per_atom": 9, "magnetic_order_without_4f_moments": "none"}, "notes_on_the_results": {"notes": ["The free electrons' plasma energy is 3.75 eV (4.7 along a, 3.6 along b and 2.7 along c). The plasmon is given for light polarised along a, where the crystal conducts best. That polarisation's ε₁ first rises through zero at 1.54 eV, but with an ε₂ of 19 that is too damped to count as a plasmon. The lowest zero that is sharp, or has little loss, is the plasmon at 12.47 eV.", "For light polarised along a, the ε₂ of the transitions between bands is already over 1 at 0.3 eV, the lowest energy that is looked at, so no onset is given. A clear window, in which it stays under 1 just above the plasmon, is looked for only where the plasmon lies under 5 eV.", "At 633 nm, by axis, ε is 3.8 + 19i along a, 2.4 + 24i along b and −1.7 + 25i along c. Depending on the polarisation, it reflects 50% along a, 55% along b and 59% along c, a contrast of 9 points.", "The absorption of a small sphere of it in water has no strong, clear peak between 0.5 and 5 eV, but rises to 65 μm² per μm³ by 5 eV. The sphere's plasmon needs ε₁ near −3.5 and a small ε₂.", "From 1.78 eV to 2.52 eV, ε₁ is negative for one polarisation and positive for another, and that is the widest of several such stretches. But to count as hyperbolic it has to be larger in size than ε₂ in both, and no such range is 0.05 eV wide. Within that stretch it comes nearest at 2.35 eV, where ε is 2.0 + 20i along a, 0.95 + 20i along b and −2.1 + 21i along c."]}, "run_times": {"this_property": ["Our DFT code, r²SCAN single point with independent-particle optics (20 atoms, 150 k-points, 75-point k-mesh for the optics, 300 bands, k·p interpolation between the k-points): 94 s on 16 vCPUs (AMD EPYC)."]}}